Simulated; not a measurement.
{"series": "Core levels after adsorption of compounds of Al on fluorinated monoclinic HfO₂(-111), with 18.3 F per nm²", "what_changes": "the ligands", "about": "These values are gathered from the members' own records, and the series may have further members that aren't given here. A pair of members is compared in the methods that have both. The methods disagree on it if two put it in opposite orders, each by more than any stated margin, and it's otherwise too close to tell if one is within that margin. Signs are counted likewise. A percentage is null where the mean size is within the margin. Agreement between methods doesn't show that they're right.", "quantities": [{"quantity": "Al 2p3/2 binding energy from the clean face's vacuum level, in eV", "methods_and_checks": ["Plane-wave PAW DFT in VASP 6.6.1, as the difference of total energies with and without a core hole, corrected on a surface for the hole's periodic images. Each functional takes the same structure, which r²SCAN+rVV10 in our DFT code relaxed, mostly from a learned potential's proposal. Each element's binding energies are tied to one measured line, so the functionals' agreement on their size shows little, and it's their changes between members that test them. The runs have a frozen core, and on our test molecules r²SCAN's 2p shifts of Al, Si, P and S were on average 6 to 7% larger than all-electron PySCF's, by up to 0.6 eV, and some metals' were off by as large a share or more. A small shift whose initial- and final-state parts nearly cancel can be off by a larger one. A member with unlike atoms of an element gives the sort that its note names. Unless the quantity names an element, that atom can be of another element from one member to the next, as the one that binds comes first. Outside metals each face has its own zero, its vacuum level, so a change of binding energy between faces includes that of their potentials, and spectra wouldn't show it as it stands. Members can differ in their site and coverage, and their own records have the known errors."], "members": [{"member": "AlCl3", "note": "2p3/2 of Al in AlCl3, bonded to 3 Cl, and to F of the surface; its sort is unchecked against measurements", "r²SCAN": 82.16, "HSE06": 82.21, "PBEsol": 81.81}, {"member": "AlMe2Cl", "note": "2p3/2 of Al in AlMe2Cl, bonded to 2 C and Cl, and to F of the surface; its sort is unchecked against measurements", "r²SCAN": 79.7, "HSE06": 79.71, "PBEsol": 79.56}, {"member": "AlMe3", "note": "2p3/2 of Al in AlMe3, bonded to 2 C, and to F of the surface; its own record has a doubt; its sort is unchecked against measurements", "r²SCAN": 80.42, "HSE06": 80.47, "PBEsol": 80.24}, {"member": "AlMe2(OiPr)", "note": "2p3/2 of Al in AlMe2(OiPr), bonded to O and 2 C, and to F of the surface; its sort is unchecked against measurements", "r²SCAN": 80.3, "HSE06": 80.32, "PBEsol": 80.11}, {"member": "AlEt3", "note": "2p3/2 of Al in AlEt3, bonded to 2 C, and to F of the surface; its own record has a doubt; its sort is unchecked against measurements", "r²SCAN": 80.14, "HSE06": 80.2, "PBEsol": 79.96}], "agreement": {"margin": 0.1, "all methods": {"on_each_member's_sign": {"agree": 5, "disagree": 0}, "on_each_pair's_order": {"agree": 10, "disagree": 0}}, "HSE06 against r²SCAN": {"on_each_member's_sign": {"agree": 5, "disagree": 0}, "on_each_pair's_order": {"agree": 10, "disagree": 0}, "mean_difference": 0.038, "mean_absolute_difference_as_percent_of_the_mean_size": 0.0, "mean_absolute_difference_in_changes_between_members_as_percent_of_their_mean_size": 2.5}, "PBEsol against r²SCAN": {"on_each_member's_sign": {"agree": 5, "disagree": 0}, "on_each_pair's_order": {"agree": 10, "disagree": 0}, "mean_difference": -0.208, "mean_absolute_difference_as_percent_of_the_mean_size": 0.3, "mean_absolute_difference_in_changes_between_members_as_percent_of_their_mean_size": 8.3}}}, {"quantity": "shift of the named atom's line from the free molecule's, in eV", "methods_and_checks": ["Plane-wave PAW DFT in VASP 6.6.1, as the difference of total energies with and without a core hole, corrected on a surface for the hole's periodic images. Each functional takes the same structure, which r²SCAN+rVV10 in our DFT code relaxed, mostly from a learned potential's proposal. Each element's binding energies are tied to one measured line, so the functionals' agreement on their size shows little, and it's their changes between members that test them. The runs have a frozen core, and on our test molecules r²SCAN's 2p shifts of Al, Si, P and S were on average 6 to 7% larger than all-electron PySCF's, by up to 0.6 eV, and some metals' were off by as large a share or more. A small shift whose initial- and final-state parts nearly cancel can be off by a larger one. A member with unlike atoms of an element gives the sort that its note names. Unless the quantity names an element, that atom can be of another element from one member to the next, as the one that binds comes first. Outside metals each face has its own zero, its vacuum level, so a change of binding energy between faces includes that of their potentials, and spectra wouldn't show it as it stands. Members can differ in their site and coverage, and their own records have the known errors."], "members": [{"member": "AlCl3", "note": "2p3/2 of Al in AlCl3, bonded to 3 Cl, and to F of the surface; counted from free AlCl3's Al bonded to 3 Cl; its sort is unchecked against measurements", "HSE06": -0.43, "PBEsol": -0.6}, {"member": "AlMe2Cl", "note": "2p3/2 of Al in AlMe2Cl, bonded to 2 C and Cl, and to F of the surface; counted from free AlMe2Cl's Al bonded to 2 C and Cl; its sort is unchecked against measurements", "r²SCAN": -0.75, "HSE06": -0.72, "PBEsol": -0.81}, {"member": "AlMe3", "note": "2p3/2 of Al in AlMe3, bonded to 2 C, and to F of the surface; counted from free AlMe3's Al bonded to 3 C; its own record has a doubt; its sort is unchecked against measurements", "r²SCAN": 1.08, "HSE06": 1.16, "PBEsol": 0.92}, {"member": "AlMe2(OiPr)", "note": "2p3/2 of Al in AlMe2(OiPr), bonded to O and 2 C, and to F of the surface; counted from free AlMe2(OiPr)'s Al bonded to O and 2 C; its sort is unchecked against measurements", "r²SCAN": 0.86, "HSE06": 0.89, "PBEsol": 0.73}, {"member": "AlEt3", "note": "2p3/2 of Al in AlEt3, bonded to 2 C, and to F of the surface; counted from free AlEt3's Al bonded to 3 C; its own record has a doubt; its sort is unchecked against measurements", "r²SCAN": 1.23, "HSE06": 1.32, "PBEsol": 1.08}]}, {"quantity": "Cl 2p3/2 binding energy from the clean face's vacuum level, in eV", "methods_and_checks": ["Plane-wave PAW DFT in VASP 6.6.1, as the difference of total energies with and without a core hole, corrected on a surface for the hole's periodic images. Each functional takes the same structure, which r²SCAN+rVV10 in our DFT code relaxed, mostly from a learned potential's proposal. Each element's binding energies are tied to one measured line, so the functionals' agreement on their size shows little, and it's their changes between members that test them. The runs have a frozen core, and on our test molecules r²SCAN's 2p shifts of Al, Si, P and S were on average 6 to 7% larger than all-electron PySCF's, by up to 0.6 eV, and some metals' were off by as large a share or more. A small shift whose initial- and final-state parts nearly cancel can be off by a larger one. A member with unlike atoms of an element gives the sort that its note names. Unless the quantity names an element, that atom can be of another element from one member to the next, as the one that binds comes first. Outside metals each face has its own zero, its vacuum level, so a change of binding energy between faces includes that of their potentials, and spectra wouldn't show it as it stands. Members can differ in their site and coverage, and their own records have the known errors."], "members": [{"member": "AlCl3", "note": "2p3/2 of Cl in AlCl3, bonded to Al, and to Hf of the surface; its sort is unchecked against measurements", "r²SCAN": 206.62, "HSE06": 206.72, "PBEsol": 206.51}, {"member": "AlMe2Cl", "note": "2p3/2 of Cl in AlMe2Cl, bonded to Al, and to Hf of the surface; its sort is unchecked against measurements", "r²SCAN": 205.27, "HSE06": 205.31, "PBEsol": 205.21}], "agreement": {"margin": 0.1, "all methods": {"on_each_member's_sign": {"agree": 2, "disagree": 0}, "on_each_pair's_order": {"agree": 1, "disagree": 0}}, "HSE06 against r²SCAN": {"on_each_member's_sign": {"agree": 2, "disagree": 0}, "on_each_pair's_order": {"agree": 1, "disagree": 0}, "mean_difference": 0.07, "mean_absolute_difference_as_percent_of_the_mean_size": 0.0, "mean_absolute_difference_in_changes_between_members_as_percent_of_their_mean_size": 4.4}, "PBEsol against r²SCAN": {"on_each_member's_sign": {"agree": 2, "disagree": 0}, "on_each_pair's_order": {"agree": 1, "disagree": 0}, "mean_difference": -0.085, "mean_absolute_difference_as_percent_of_the_mean_size": 0.0, "mean_absolute_difference_in_changes_between_members_as_percent_of_their_mean_size": 3.7}}}, {"quantity": "shift from the substrate's own line, of a surface atom that the species has changed, in eV", "methods_and_checks": ["Plane-wave PAW DFT in VASP 6.6.1, as the difference of total energies with and without a core hole, corrected on a surface for the hole's periodic images. Each functional takes the same structure, which r²SCAN+rVV10 in our DFT code relaxed, mostly from a learned potential's proposal. Each element's binding energies are tied to one measured line, so the functionals' agreement on their size shows little, and it's their changes between members that test them. The runs have a frozen core, and on our test molecules r²SCAN's 2p shifts of Al, Si, P and S were on average 6 to 7% larger than all-electron PySCF's, by up to 0.6 eV, and some metals' were off by as large a share or more. A small shift whose initial- and final-state parts nearly cancel can be off by a larger one. A member with unlike atoms of an element gives the sort that its note names. Unless the quantity names an element, that atom can be of another element from one member to the next, as the one that binds comes first. Outside metals each face has its own zero, its vacuum level, so a change of binding energy between faces includes that of their potentials, and spectra wouldn't show it as it stands. Members can differ in their site and coverage, and their own records have the known errors."], "members": [{"member": "AlCl3", "note": "4f7/2 of surface Hf bonded to 5 F and 2 O, and to Cl of the species; its own record has a doubt; its sort is unchecked against measurements. Its energy was slow to settle, probably as electrons drifted into a level that the hole pulls down, so every functional's value may include some or all of that transfer.", "r²SCAN": 2.09, "HSE06": 2.19, "PBEsol": 1.98}, {"member": "AlMe2Cl", "note": "4f7/2 of surface Hf bonded to 3 O and 4 F, and to Cl of the species; its own record has a doubt; its sort is unchecked against measurements. Its energy was slow to settle, probably as electrons drifted into a level that the hole pulls down, so every functional's value may include some or all of that transfer.", "HSE06": 1.1, "PBEsol": 0.99}, {"member": "AlMe3", "note": "4f7/2 of surface Hf bonded to 3 O and 4 F, and to C of the species; its own record has a doubt; its sort is unchecked against measurements. Its energy was slow to settle, probably as electrons drifted into a level that the hole pulls down, so every functional's value may include some or all of that transfer.", "HSE06": 0.57, "PBEsol": 0.56}, {"member": "AlMe2(OiPr)", "note": "4f7/2 of surface Hf bonded to 4 F and O, and to O and C of the species; its own record has a doubt; its sort is unchecked against measurements. Its energy was slow to settle, probably as electrons drifted into a level that the hole pulls down, so every functional's value may include some or all of that transfer.", "HSE06": 1.25, "PBEsol": 1.15}, {"member": "AlEt3", "note": "4f7/2 of surface Hf bonded to 3 O and 4 F, and to C of the species; its own record has a doubt; its sort is unchecked against measurements. Its energy was slow to settle, probably as electrons drifted into a level that the hole pulls down, so every functional's value may include some or all of that transfer.", "HSE06": 0.54, "PBEsol": 0.53}]}, {"quantity": "C 1s binding energy from the clean face's vacuum level, in eV", "methods_and_checks": ["Plane-wave PAW DFT in VASP 6.6.1, as the difference of total energies with and without a core hole, corrected on a surface for the hole's periodic images. Each functional takes the same structure, which r²SCAN+rVV10 in our DFT code relaxed, mostly from a learned potential's proposal. Each element's binding energies are tied to one measured line, so the functionals' agreement on their size shows little, and it's their changes between members that test them. The runs have a frozen core, and on our test molecules r²SCAN's 2p shifts of Al, Si, P and S were on average 6 to 7% larger than all-electron PySCF's, by up to 0.6 eV, and some metals' were off by as large a share or more. A small shift whose initial- and final-state parts nearly cancel can be off by a larger one. A member with unlike atoms of an element gives the sort that its note names. Unless the quantity names an element, that atom can be of another element from one member to the next, as the one that binds comes first. Outside metals each face has its own zero, its vacuum level, so a change of binding energy between faces includes that of their potentials, and spectra wouldn't show it as it stands. Members can differ in their site and coverage, and their own records have the known errors."], "members": [{"member": "AlMe2Cl", "note": "1s of C in AlMe2Cl, bonded to 3 H and Al; its sort is unchecked against measurements", "r²SCAN": 288.84, "HSE06": 288.9, "PBEsol": 288.92}, {"member": "AlMe3", "note": "1s of C in AlMe3, bonded to 3 H, and to Hf of the surface; its own record has a doubt; its sort is unchecked against measurements", "r²SCAN": 290.15, "HSE06": 290.25, "PBEsol": 290.11}, {"member": "AlMe2(OiPr)", "note": "1s of C in AlMe2(OiPr), bonded to 3 H and C, and to Hf of the surface; its sort is unchecked against measurements", "r²SCAN": 292.32, "HSE06": 292.41, "PBEsol": 292.22}, {"member": "AlEt3", "note": "1s of C in AlEt3, bonded to 2 H and C, and to Hf of the surface; its own record has a doubt; its sort is unchecked against measurements", "r²SCAN": 290.26, "HSE06": 290.37, "PBEsol": 290.26}], "agreement": {"margin": 0.1, "all methods": {"on_each_member's_sign": {"agree": 4, "disagree": 0}, "on_each_pair's_order": {"agree": 6, "disagree": 0}}, "HSE06 against r²SCAN": {"on_each_member's_sign": {"agree": 4, "disagree": 0}, "on_each_pair's_order": {"agree": 6, "disagree": 0}, "mean_difference": 0.09, "mean_absolute_difference_as_percent_of_the_mean_size": 0.0, "mean_absolute_difference_in_changes_between_members_as_percent_of_their_mean_size": 1.5}, "PBEsol against r²SCAN": {"on_each_member's_sign": {"agree": 4, "disagree": 0}, "on_each_pair's_order": {"agree": 6, "disagree": 0}, "mean_difference": -0.015, "mean_absolute_difference_as_percent_of_the_mean_size": 0.0, "mean_absolute_difference_in_changes_between_members_as_percent_of_their_mean_size": 5.5}}}]}